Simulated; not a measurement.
{"formula": "NiC6N2H4Br2", "space_group": "Pmc2_1", "property": "Bader charges", "method": {"name": "r²SCAN+rVV10, with Bader's analysis of the density", "program": "our DFT code", "known_error": "In our tests on over 100 crystals, our DFT code's and VASP's mean charges of an element differed by 0.01 e in the median, and by about 0.3 e at most, in perchlorates, where our DFT code's match a calculation with all the electrons."}, "notes": ["Sites are numbered by element in the order of the structure's list, and are given only where an element's atoms differ by 0.05 e or more.", "A Bader charge is not an oxidation state: in a salt it's usually smaller, and in an alloy it also counts how the atoms share the space.", "Our own script averages the atoms' charges, and gives any maximum of the density on a bond between two like atoms of a non-metal or metalloid to those atoms.", "The remaining notes are on the crystal's structure and ground state.", "Without a U, the gap in r²SCAN+rVV10 of a compound with moments on an open d shell can be several times too narrow.", "r²SCAN+rVV10 can choose the wrong magnetic order, or give one to a crystal that really has none."], "caution": "The crystal's structure or ground state is in some doubt; see the notes after the results.", "structure": {"cell": {"a": 3.682, "b": 7.131, "c": 15.83}, "sites": [["Ni", "2a", 0, 0.101, 0], ["C", "2a", 0, 0.1426, 0.3364], ["C", "2a", 0, 0.1591, 0.1841], ["C", "2a", 0, 0.2517, 0.2617], ["C", "2a", 0, 0.4394, 0.1123], ["C", "2a", 0, 0.448, 0.2637], ["C", "2a", 0, 0.459, 0.6872], ["N", "2a", 0, 0.0492, 0.3958], ["N", "2a", 0, 0.2512, 0.1108], ["H", "2a", 0, 0.0078, 0.1807], ["H", "2a", 0, 0.3077, 0.684], ["H", "2a", 0, 0.4772, 0.8233], ["H", "2a", 0, 0.4906, 0.5517], ["Br", "2b", 0.5, 0.1172, 0.5569], ["Br", "2b", 0.5, 0.311, 0.9386]], "relaxed_in": "r²SCAN+rVV10", "starting_structure": "a measured one from the Crystallography Open Database"}, "values": {"mean_charges_e": {"Ni": 1.1, "C": 0.36, "N": -1.32, "H": 0.12, "Br": -0.57}, "charges_of_unlike_sites_e": {"C1": 0.95, "C2": 0.59, "C3": 0.1, "C4": 0.53, "C5": -0.01, "C6": 0.02}, "mean_basin_volumes_Å3": {"Ni": 10.2, "C": 10.6, "N": 15.4, "H": 5.8, "Br": 35.0}}, "ground_state": {"method": "r²SCAN+rVV10", "program": "our DFT code", "energy_above_hull_meV_per_atom": 246, "magnetic_order": "ferromagnetic", "kind_of_order_is_decided_in_this_method": false}, "notes_on_the_results": {"notes": ["The basins leave out 5% of the cell, where the density is under 0.001 electrons per bohr³.", "The remaining notes are on the crystal's structure and ground state.", "The magnetic order is undecided, since the lowest states are too close to rank with confidence."]}, "run_times": {"this_property": ["Our DFT code, r²SCAN+rVV10 single point with Bader charges (30 atoms, 128 k-points, spin-polarised): 76 s on 16 vCPUs (AMD EPYC)."]}}